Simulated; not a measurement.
{"formula": "MgHfPd2Bi2", "space_group": "I-42d", "property": "Seebeck coefficient against doping and temperature", "of": {"carriers": "holes"}, "method": {"name": "Boltzmann equation at a constant relaxation time, on r²SCAN's bands with spin–orbit coupling", "program": "The DFT code and BoltzTraP2 26.3.1", "known_error": "In our tests on six undoped semimetals at 300 K, it had the wrong sign in four, and missed the measured coefficients by 9 to 177 μV/K. In later tests with the DFT code on ScAs and WSi₂, whose bands overlap by over 1 eV, it had the right signs, and missed their small coefficients by up to 7 μV/K. In our tests on 18 doped crystals with gaps under 1 eV in r²SCAN, it missed 76 measured coefficients by 24 μV/K in the median, and nine in ten by under 100."}, "notes": ["BoltzTraP2 interpolated the bands from 290 k-points that symmetry leaves distinct, and misses further points near the edges by about 2 meV.", "Each mass is that of one parabolic band with as many holes and the same conductivity or Seebeck coefficient. Those are of the holes alone, and count the undoped crystal's own among them.", "The values without an axis are for grains of all orientations side by side.", "While one sign of carrier conducts, the coefficient depends on how the relaxation time changes with energy, and not on its length. The second set of values has scattering in proportion to the density of states, which in doped crystals missed measurements by more, nearly always falling short, and sometimes had the wrong sign. Among undoped semimetals it had the measured sign in CoSi, NbP, NbAs, TaAs and ScAs, but on r²SCAN's bands not in Fe₂VAl.", "Doping only moves the Fermi level in the static crystal's bands, which is crude at 10²¹ per cm³. Phonon drag and polarons are left out, and whether the crystal can be so doped or so heated isn't calculated."], "caution": "Some of these results are doubtful; see the notes after them.", "structure": {"cell": {"a": 6.45, "c": 12.976}, "sites": [["Mg", "4a", 0, 0, 0], ["Hf", "4b", 0, 0, 0.5], ["Pd", "8d", 0.2656, 0.25, 0.125], ["Bi", "8c", 0, 0, 0.2449]], "relaxed_in": "r²SCAN", "starting_structure": "a calculated one from the Open Quantum Materials Database"}, "values": {"net_doping_per_cm3": [1e+18, 1e+19, 1e+20, 1e+21], "seebeck_coefficient_microvolt_per_K": {"300 K": [40, 69, 86, 33], "600 K": [31, 45, 111, 65], "900 K": [22, 29, 88, 95]}, "seebeck_coefficient_with_scattering_by_density_of_states_microvolt_per_K": {"300 K": [27, 26, 28, 4], "600 K": [32, 34, 46, 9], "900 K": [39, 41, 50, 21]}, "seebeck_coefficient_by_axis_microvolt_per_K": {"a": {"300 K": [44, 66, 75, 33], "600 K": [31, 43, 102, 66], "900 K": [13, 21, 79, 95]}, "c": {"300 K": [25, 81, 113, 32], "600 K": [34, 51, 133, 64], "900 K": [41, 49, 107, 94]}}, "conductivity_over_relaxation_time_1e18_per_ohm_m_s": {"300 K": [2.1, 2.3, 6.2, 39], "600 K": [4.4, 4.5, 6.8, 39], "900 K": [7.9, 7.9, 9.2, 38]}, "conductivity_over_relaxation_time_by_axis_1e18_per_ohm_m_s": {"a": {"300 K": [2.5, 2.7, 6.7, 38], "600 K": [4.7, 4.8, 7.1, 38], "900 K": [8.1, 8.2, 9.4, 37]}, "c": {"300 K": [1.2, 1.3, 5.3, 42], "600 K": [3.8, 3.8, 6.1, 41], "900 K": [7.3, 7.3, 8.8, 40]}}, "undoped_seebeck_coefficient_microvolt_per_K": {"300 K": 36, "600 K": 30, "900 K": 21}, "undoped_seebeck_coefficient_with_scattering_by_density_of_states_microvolt_per_K": {"300 K": 27, "600 K": 32, "900 K": 39}, "undoped_seebeck_coefficient_by_axis_microvolt_per_K": {"a": {"300 K": 41, "600 K": 29, "900 K": 12}, "c": {"300 K": 18, "600 K": 32, "900 K": 40}}, "undoped_conductivity_over_relaxation_time_1e18_per_ohm_m_s": {"300 K": 2.0, "600 K": 4.4, "900 K": 7.8}, "undoped_conductivity_over_relaxation_time_by_axis_1e18_per_ohm_m_s": {"a": {"300 K": 2.4, "600 K": 4.7, "900 K": 8.1}, "c": {"300 K": 1.2, "600 K": 3.8, "900 K": 7.3}}, "undoped_carriers_of_each_sign_per_cm3": {"300 K": 1.2e+19, "600 K": 4.1e+19, "900 K": 9e+19}, "fermi_level_below_the_valence_band_top_eV": {"300 K": [0.02, 0.03, 0.11, 0.4], "600 K": [0.02, 0.03, 0.09, 0.38], "900 K": [0.03, 0.04, 0.08, 0.36]}, "conductivity_mass_in_electron_masses": {"300 K": [0.28, 0.3, 0.46, 0.72], "600 K": [0.45, 0.45, 0.51, 0.73], "900 K": [0.55, 0.55, 0.58, 0.75]}, "seebeck_mass_in_electron_masses": {"300 K": [0.46, 0.48, 0.68, 1.1], "600 K": [0.65, 0.66, 0.72, 1.1], "900 K": [0.78, 0.78, 0.81, 1.1]}, "highest_power_factor_over_relaxation_time_1e10_W_per_m_K2_s": {"300 K": 4.6, "600 K": 16, "900 K": 34}, "doping_at_that_power_factor_per_cm3": {"300 K": 1e+20, "600 K": 1e+21, "900 K": 1e+21}, "seebeck_coefficient_at_that_power_factor_microvolt_per_K": {"300 K": 81, "600 K": 65, "900 K": 95}, "with_a_coefficient_of_at_least_100_microvolt_per_K": {"highest_power_factor_over_relaxation_time_1e10_W_per_m_K2_s": {"600 K": 13, "900 K": 32}, "doping_at_that_power_factor_per_cm3": {"600 K": 3e+20, "900 K": 8e+20}, "seebeck_coefficient_at_that_power_factor_microvolt_per_K": {"600 K": 101, "900 K": 101}}, "overlap_of_these_bands_eV": 0.04}, "ground_state": {"method": "r²SCAN", "program": "dft", "energy_above_hull_meV_per_atom": 0, "magnetic_order": "none"}, "notes_on_the_results": {"notes": ["The undoped crystal's own electrons and holes change the coefficient by 10 μV/K or more up to 10¹⁹ per cm³ at 300 K, up to 10²⁰ at 600 K and up to 10²⁰ at 900 K, and the second set's often at heavier doping and lower temperature too. Those values hang on the overlap, and on giving electrons and holes the same relaxation time. HSE06 gives these bands no gap.", "The bands have an overlap of 0.04 eV, against a gap or overlap of under 0.05 eV without spin–orbit coupling. A narrow gap or an overlap can change much with the method, and these results with it.", "Within 0.3 eV of their top, the valence bands have maxima at a point near k = (0.14, 0, 0.08) (4 valleys, in one spin–orbit branch). Here k is in the reciprocal axes of the conventional cell. Valleys with a barrier of under 15 meV between them count as one. Where the coupling parts the spins, a valley that is named for a point may lie beside it.", "If the real crystal has a gap, even HSE06 may leave it too narrow or closed, since the structure was relaxed without one, which can move the bonds that set it.", "The undoped values hang on the overlap, and the coefficient above all on the assumption that electrons and holes have the same relaxation time.", "The highest power factor is sought among the dopings of 10¹⁷ to 10²¹ per cm³ that give the coefficient the carriers' own sign, and leave the Fermi level within 0.5 eV of the overlap. At 600 and 900 K it is still rising at one of those limits. At 300, 600 and 900 K its coefficient is under 100 μV/K in size, so the carriers' own conduction of heat would leave a poor thermoelectric.", "The remaining notes are on the crystal's structure and ground state.", "The ground state's bands, in r²SCAN, touch or overlap only slightly, and that functional can close a real gap."]}, "run_times": {"this_property": ["r²SCAN+SOC single point with band energies, 4 runs (12 atoms, 75 k-points): from 23 s (bands at 20 k-points) to 71 s (bands at 91 k-points) on 16 vCPUs, summing to 3.0 min.", "BoltzTraP2, band interpolation and Boltzmann transport (12 atoms, 20 bands, 290 irreducible k-points): 11 s on 4 vCPUs (AMD EPYC).", "BoltzTraP2, band interpolation and search for valleys (12 atoms, 20 bands, 290 irreducible k-points): 10 s on 4 vCPUs (AMD EPYC).", "Together these used 50 vCPU-minutes."]}}